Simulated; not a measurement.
{"formula": "In2W3O12", "space_group": "Pbcn", "property": "large polarons", "method": {"name": "r²SCAN, by Fröhlich's model and Feynman's solution of it, from the band masses, the Born charges and the vibrations at Γ", "program": "dft", "known_error": "In our tests on six simple semiconductors and halides, the electrons' coupling lay within 20% of the value that follows from measurements in five (listed by Devreese, arXiv:cond-mat/0004497) and was half of it in CuCl (whose measured phonon we took from memory), and holes, edges of d or f bands and compounds of Pb, Bi or Po weren't tested."}, "notes": ["Spin–orbit coupling is left out. Where an edge is made of the levels of In or W, other than s levels, it can change that carrier's mass severalfold, and the other values change with the mass.", "Masses are in electron masses, at the polar phonons' energy from each band edge, and α is the Fröhlich coupling. The model leaves out short-range forces, which can trap a carrier whatever its α.", "Here k is in the reciprocal vectors of the cell that is given.", "The remaining notes are on the crystal's structure and ground state.", "In a wide-gap oxide of Ti, V, Nb, Ta, Mo or W, the gap in r²SCAN is typically 0 to 15% below the measured edge of absorption, by our tests."], "caution": "Some of these results are doubtful; see the notes after them.", "values": {"electron_frohlich_coupling": 8.23, "electron_polaron_binding_meV": null, "electron_polaron_mass_m_e": null, "hole_frohlich_coupling": 7.52, "hole_polaron_binding_meV": null, "hole_polaron_mass_m_e": null, "mean_longitudinal_polar_phonon_meV": 50}, "structure": {"cell": {"a": 13.412, "b": 9.7, "c": 9.796}, "sites": [["In", "8d", 0.1191, 0.2508, 0.0362], ["W", "4c", 0, 0.5243, 0.25], ["W", "8d", 0.1453, 0.1012, 0.3791], ["O", "8d", 0.0282, 0.175, 0.4184], ["O", "8d", 0.0574, 0.3718, 0.876], ["O", "8d", 0.0924, 0.4181, 0.1742], ["O", "8d", 0.1402, 0.0798, 0.9039], ["O", "8d", 0.1736, 0.1334, 0.2049], ["O", "8d", 0.2372, 0.1749, 0.4866]], "relaxed_in": "r²SCAN", "starting_structure": "a calculated one from the Materials Project"}, "ground_state": {"method": "r²SCAN", "program": "dft", "energy_above_hull_meV_per_atom": 9, "magnetic_order": "none"}, "notes_on_the_results": {"notes": ["ε∞ is 2.80 and ε₀ is 5.65, and 1/ε∞ − 1/ε₀, as a mean over directions, is 0.180. The longitudinal polar modes that screen most lie between 17 and 123 meV. One mean stands for them only roughly.", "Electrons, at a point near k = (0, 0.42, 0): the conductivity mass is 7.5, and α uses ⟨√m⟩² = 6.5, over 2 bands. Summed over the polar modes, α is 8.23, and with a mean phonon of 50 meV the length √(ħ/2mω) is 3.4 Å. The polaron is bound by 504 meV, and its mass is 320. With the band's anisotropy, the coupling adds to the polaron's mass, to first order, as α = 9.05 would in a round band. The bands' mixing, which is left out, would make the polaron heavier. By direction and band, the masses run from about 2.3 to 15 or more, so one mass stands for them only roughly. The polaron's binding and mass count as no value, since so strongly coupled a carrier may well trap itself and hop, which a large polaron's model doesn't describe. At Γ the conduction bands are within 0.04 eV of this edge, so these carriers' values are rough.", "Holes, at Γ: the conductivity mass is 7.2, and α uses ⟨√m⟩² = 5.4. Summed over the polar modes, α is 7.52, and with a mean phonon of 50 meV the length √(ħ/2mω) is 3.8 Å. The polaron is bound by 446 meV, and its mass is 180. The polaron's binding and mass count as no value, since so strongly coupled a carrier may well trap itself and hop, which a large polaron's model doesn't describe.", "Each band within 0.12 eV of an edge is calculated out to 0.4 Å⁻¹ from it, and interpolated smoothly between the calculated directions. The conductivity mass is from the carriers' mean squared speed in those bands, by Boltzmann's weights. Their kT is set to two fifths of the phonons' energy, so that a parabolic band's current would be carried at that energy.", "For the coupling and the range of masses, a band is taken as a parabola in each direction, which understates α and the polaron's mass where it flattens further out. Where it doesn't reach the phonons' energy, the parabola is fitted where it comes nearest to that, and is rough. In the coupling, a split-off band counts by its Boltzmann factor at 300 K, or is left out if it's over 0.04 eV away and flat in some direction. A polaron's mass is the conductivity mass times the factor that Feynman's whole solution gives for the ellipsoid that best fits its band.", "The lowest vibration at Γ, at 9 cm⁻¹, is too near zero to tell whether the crystal would distort."]}, "run_times": {"this_property": ["r²SCAN DFPT Γ-point phonons, permittivity and Born charges with their ground state (68 atoms, 8 k-points, further k-points of its own for the field's response): 13 s on one H100 GPU.", "r²SCAN single point with band energies, 3 runs (68 atoms, 8 k-points): from 13 s (bands at 1 k-point) to 1.8 min (bands at 99 k-points) on 16 vCPUs (AMD EPYC), summing to 3.5 min.", "Together these used 55 vCPU-minutes and 13 s of an H100."]}}